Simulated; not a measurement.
{"defect": "interstitial O", "place": "0.4 Å into the monolayer MoS₂ from interface 1, monolayer MoS₂ under amorphous HfO₂", "stack": "amorphous HfO₂ on monolayer MoS₂", "series": ["interstitial O in a stack of amorphous HfO₂ on monolayer MoS₂, by its depth at interface 1, monolayer MoS₂ under amorphous HfO₂", "interstitial O beside site 166 in a stack of amorphous HfO₂ on monolayer MoS₂, and in stacks of the same bonding, by the sheet's metal"], "model": "The clean cell has 198 atoms and is 12.7 × 11.0 Å in the plane. It repeats 6 Å of monolayer MoS₂ and 13 Å of amorphous HfO₂, with no vacuum. The periodic stack alternates unstrained monolayer MoS₂ with amorphous HfO₂, whose outermost O atoms are 11 Å apart, across van der Waals gaps. One S atom has a weak bond of 2.9 Å to an exposed Hf. The oxide's faces have 2.9 hydroxyl groups per nm². The oxide was melted and quenched alone, between flat walls, on the learned potential NEP89, and then annealed on the learned potential PET-MAD, while a restraint kept the film from polarising along the normal. This one was chosen from 8 that r²SCAN+rVV10 relaxed, by their energies, gaps, built-in fields and odd coordinations. r²SCAN+rVV10 aged it by keeping whichever of 252 local disturbances lowered it without ordering the glass further, and relaxed its atoms and its period. It is one model of many possible local structures.", "method": "Plane-wave PAW DFT in our DFT code, with waves that fade out about a cutoff of 510 eV and end at 561, the one k-point (¼, ¼, ¼) and 0.01 eV of Gaussian smearing. The meta-GGA r²SCAN and the screened hybrid HSE06 each relaxed all the atoms, at a fixed lattice. In this stack r²SCAN has rVV10 and HSE06 has D3(BJ), and the others have no dispersion. In the model that corrects for periodic images, the sheet has its bulk crystal's permittivities over one layer's spacing, and a further 0.6 Å of vacuum, with smoothed edges, parts it from the insulator on each side. That width was fitted to the far atoms' potentials in 58 charged states of such stacks with glasses, and in five with h-BN. The learned potential PET-MAD, which knows no charge, relaxed 120 starts near this site and proposed 32 forms. Rough neutral single points, and then the relaxed states' orbitals, suggested which charges could be stable with the Fermi level between about -0.8 and 3.7 eV on HSE06's scale below. No charge past ±4 was tried, nor past ±2 in a cell that differs from the clean one only by an O atom or an added H. r²SCAN relaxed the likeliest forms, and some that were built by rule, with the charge +2, +1, 0, −1 or −2. In each charge that it held, it also relaxed any new form among the lowest two that another learned potential found from those forms and 32 or more distortions. That search had two rounds, whose starts and forms are counted together, repeats included. The second had more and other distortions, and handed up to twice as many forms to r²SCAN. HSE06 relaxed the lowest of them and further starts, with the charge +2, +1, 0, −1 or −2. Each charge's lowest state was then solved again, in every functional, with a free spin and a search for lower electronic states. A charge counts only if it stays at the defect. Its periodic images are removed by this study's own solution of Komsa and Pasquarello's model, with a Gaussian charge and a fitted dipole between layers of calculated permittivity, lined up at the far atoms. As a check, HSE06 relaxed each state again in a cell of twice the area, without that search. A layer's band edges are calculated apart, in the same functional on a k-mesh, and lined up by the potential at its inner atoms. They are the bulk material's, and lack a thin layer's confinement, though a monolayer's are those of the lone sheet. A crystal's have r²SCAN's shift from spin–orbit coupling, which nothing else has, and a glass's lie in the tails of its bands. No energy has vibrations or temperature.", "known_errors": "Against 10 measured levels of dangling bonds at Si and SiC under SiO₂, HSE06 was 0.58 eV off on average (28% of the gap). That failed our check, as it did no better between like cases than predicting no change. On Si its +1/0 levels were on average 0.31 eV too low (28%), and its 0/−1 levels 0.13 eV too high (12%). On SiC those of a C adatom over a second-layer C, which may not be the measured centre, were 2.01 eV too high (62%). Against 46 measured levels of main-group defects in bulk crystals, placed in the middle of such stacks' channels, HSE06 gave a value for 43, and was 0.13 eV off on average (7% of the gap). That missed our marks, but beat predicting no change between like cases. Against 24 measured levels of transition metals placed likewise, HSE06 was 0.18 eV off on average (13% of the gap). That passed our check. Against 9 measured levels in insulators, which are less surely assigned, HSE06 gave a value for 7, and was 0.54 eV off on average (8% of the insulator's calculated gap), mostly too low. That missed our marks, but beat predicting no change between like cases. Against 36 measured valence offsets at insulators, HSE06 was 0.73 eV off on average (36% of their size), mostly too low. That missed our marks, but beat predicting no change between like cases. HSE06's isotropic hyperfine couplings were a median of 22% from 9 measured ones. That missed our marks, but beat predicting no change between like cases. A 4×4 k-mesh moved r²SCAN's formation energies of seven defects by up to 0.03 eV (about 1%) in a stack on Si that is 12 Å wide, and a Si vacancy's by 0.18 eV (about 5%) in one of 11 Å. The search for forms had one round unless the method says two, and it can miss a lower one, above all in a glass. After one round, a harder search put some charge over 0.1 eV lower in r²SCAN in 18 of 70 random defects, by 0.55 eV on average (19% of those formation energies) and up to 1.3. After two, a third round did so in 8 of 50 others, by 0.47 eV on average (23% of those formation energies) and up to 1.0. A state with fewer than two unpaired electrons had our DFT code's light search for lower electronic states, and its standard one lowered none of 180 such states. In 139 defects, VASP's r²SCAN levels on the same structures differed by 0.02 eV on average (0.8% of the first layer's HSE06 gap).", "notes": ["In HSE06's charge 0 the stack has rebonded well beyond the defect, and an atom over 5 Å away has moved by over 1 Å. Its energy and levels include that rearrangement.", "In HSE06's charge 0 the whole sheet has slid along the film, as only so small a cell allows. That is in its energy.", "In HSE06's charge +1 and 0 the added atom has displaced one of the stack's own, which leaves O166 or O128 as the interstitial. ", "In HSE06's charge 0 the atoms that have moved or rebonded reach nearly or right across the cell, so that form may need its own periodic images. ", "The defect may have further levels in its own layer's wider gap, since a charge whose orbital lies in the bands of monolayer MoS₂ can't be kept on it here.", "A level within about 1 eV of an edge of amorphous HfO₂ may be that of a carrier which the glass traps by itself, beside the defect.", "In charge +1 it lies 1.1 Å into the amorphous HfO₂ from interface 1, monolayer MoS₂ under amorphous HfO₂.", "In charge −1 it lies 3.4 Å into the amorphous HfO₂ from interface 1, monolayer MoS₂ under amorphous HfO₂.", "In charge −2 it lies 3.3 Å into the amorphous HfO₂ from interface 1, monolayer MoS₂ under amorphous HfO₂.", "At a level outside the gap of monolayer MoS₂, one of the two charges would in time give its carrier to those bands. It stays at the defect here, since this thin cell's gap is wider or its own atoms hold it."], "conventions": "Edges, levels and orbitals count from each functional's own valence edge of monolayer MoS₂, where that layer comes nearest to the defect. A formation energy has the Fermi level there, and exchanges atoms with O₂ molecules. Atoms keep their numbers in the clean stack. The near atoms' places count from the defect's centre, with z across the layers. Each is at its periodic image nearest that, so a bond may cross the cell's edge. An IAO charge is an atom's charge in our DFT code's intrinsic atomic orbitals. A distortion leaves out any shift of the whole sheet against the film.", "band_edges_eV": {"HSE06": {"monolayer MoS₂": {"valence": 0.0, "conduction": 2.12}, "amorphous HfO₂": {"valence": -0.83, "conduction": 4.72}}, "HISS": {"monolayer MoS₂": {"valence": 0.0, "conduction": 2.14}, "amorphous HfO₂": {"valence": -1.26, "conduction": 5.09}}, "TASK": {"monolayer MoS₂": {"valence": 0.0, "conduction": 1.76}, "amorphous HfO₂": {"valence": -0.37, "conduction": 4.95}}, "r²SCAN": {"monolayer MoS₂": {"valence": 0.0, "conduction": 1.73}, "amorphous HfO₂": {"valence": -0.43, "conduction": 3.99}}}, "lowest held charges as the Fermi level rises through the gap of monolayer MoS₂": {"HSE06": ["0", "−2"], "HISS": ["0", "−2"], "TASK": ["0", "−2"], "r²SCAN": ["0", "−2"]}, "charge_transition_levels": [{"charges": "+1/0", "eV": {"HSE06": -0.6, "HISS": -0.53, "TASK": -1.16, "r²SCAN": -0.92}, "against monolayer MoS₂": {"under the valence edge": ["HSE06", "HISS", "TASK", "r²SCAN"]}, "in_HSE06": {"both_charges_can_be_the_lowest": true, "mass_weighted_distortion_angstrom_root_u": 28.9, "note": "The two charges differ in their bonds, so the distortion and any relaxation energy include that rebonding, which may have a barrier.", "from the edges of monolayer MoS₂, eV": {"over_valence": -0.6, "under_conduction": 2.72}, "from the edges of amorphous HfO₂, eV": {"over_valence": 0.23, "under_conduction": 5.32}, "at the fixed atoms of charge +1": {"vertical_level_eV": 2.13, "relaxation_energy_eV": 2.73}}}, {"charges": "0/−1", "eV": {"HISS": 3.17}, "against monolayer MoS₂": {"over the conduction edge": ["HSE06", "HISS", "TASK", "r²SCAN"]}, "in_HSE06": {"both_charges_can_be_the_lowest": false, "mass_weighted_distortion_angstrom_root_u": 15.3, "note": "The two charges differ in their bonds, so the distortion and any relaxation energy include that rebonding, which may have a barrier.", "from the edges of monolayer MoS₂, eV": {"under_conduction": -0.85}, "from the edges of amorphous HfO₂, eV": {"over_valence": 3.8, "under_conduction": 1.76}}}, {"charges": "0/−2", "eV": {"HSE06": 1.82, "HISS": 1.95, "TASK": 1.59, "r²SCAN": 1.35}, "against monolayer MoS₂": {"in the gap": ["HSE06", "HISS", "TASK", "r²SCAN"]}, "in_HSE06": {"both_charges_can_be_the_lowest": true, "mass_weighted_distortion_angstrom_root_u": 16.7, "note": "The two charges differ in their bonds, so the distortion and any relaxation energy include that rebonding, which may have a barrier.", "from the edges of monolayer MoS₂, eV": {"over_valence": 1.82, "under_conduction": 0.3}, "from the edges of amorphous HfO₂, eV": {"over_valence": 2.65, "under_conduction": 2.9}}}, {"charges": "−1/−2", "eV": {"HISS": 0.73}, "against monolayer MoS₂": {"in the gap": ["HSE06", "HISS", "TASK", "r²SCAN"]}, "in_HSE06": {"both_charges_can_be_the_lowest": false, "mass_weighted_distortion_angstrom_root_u": 8.6, "note": "The two charges differ in their bonds, so the distortion and any relaxation energy include that rebonding, which may have a barrier.", "from the edges of monolayer MoS₂, eV": {"under_conduction": 1.45}, "from the edges of amorphous HfO₂, eV": {"over_valence": 1.5, "under_conduction": 4.05}, "at the fixed atoms of charge −1": {"vertical_level_eV": 2.24, "relaxation_energy_eV": 1.56}}}], "U = E(q+1) + E(q−1) − 2E(q), in eV, by q": {"0": {"HISS": 3.7}, "−1": {"HISS": -2.44}}, "charge_states": [{"charge": "+1", "formation_energy_eV": {"HSE06": -0.15, "HISS": -0.11, "r²SCAN": 0.13}, "in_HSE06": {"net_spin_moment_mu_B": 1, "atoms": [{"atom": "O199", "bonds_angstrom": {"Hf75": 1.974, "Hf83": 2.007, "Hf69": 2.329}, "bond_angles_degrees": [94.1, 102.9, 143.7], "iao_charge": -0.76}, {"atom": "O166", "bonds_angstrom": {"O190": 1.301, "Hf69": 2.32}, "bond_angles_degrees": [118.4], "iao_charge": -0.16, "iao_charge_in_the_clean_stack": -0.76}, {"atom": "O190", "bonds_angstrom": {"O166": 1.301, "Hf89": 2.256, "Hf63": 2.41}, "bond_angles_degrees": [107.6, 112.4, 126.3], "iao_charge": -0.27, "iao_charge_in_the_clean_stack": -0.79}, {"atom": "Hf69", "bonds_angstrom": {"O124": 2.031, "O160": 2.032, "O129": 2.032, "O95": 2.168, "O166": 2.32, "O199": 2.329, "O178": 2.333}, "iao_charge": 1.58, "iao_charge_in_the_clean_stack": 1.56}, {"atom": "Hf75", "bonds_angstrom": {"O128": 1.935, "O199": 1.974, "O160": 2.05, "O143": 2.079, "O139": 2.102}, "iao_charge": 1.5, "iao_charge_in_the_clean_stack": 1.46}, {"atom": "O95", "bonds_angstrom": {"Hf52": 2.043, "Hf69": 2.168, "Hf77": 2.183}, "bond_angles_degrees": [105.0, 106.0, 148.5], "iao_charge": -0.79, "iao_charge_in_the_clean_stack": -0.81}, {"atom": "Hf83", "bonds_angstrom": {"O199": 2.007, "O108": 2.061, "O145": 2.067, "O153": 2.08, "O148": 2.109, "O129": 2.127}, "iao_charge": 1.56, "iao_charge_in_the_clean_stack": 1.56}, {"atom": "Hf92", "bonds_angstrom": {"O171": 1.961, "O148": 2.031, "O144": 2.101, "O187": 2.146, "O116": 2.21, "O98": 2.283, "O145": 2.523}, "iao_charge": 1.57, "iao_charge_in_the_clean_stack": 1.55}], "new_bonds_angstrom": {"Hf69–O95": 2.17, "Hf69–O199": 2.33, "Hf75–O199": 1.97, "Hf77–O160": 2.32, "Hf83–O199": 2.01, "Hf92–O145": 2.52, "O166–O190": 1.3}, "broken_bonds_angstrom": {"Hf69–O190": 3.15, "Hf75–O95": 2.94, "Hf75–O166": 3.43, "Hf83–O166": 4.02, "Hf92–O174": 3.13}, "largest_move_of_a_host_atom_angstrom": {"within 5 Å": 2.51, "beyond": 0.24}, "hirshfeld_spins": {"O166": 0.57, "O190": 0.35}, "hyperfine_couplings_MHz": [{"atom": "O166", "isotope": "O-17", "isotropic": -52.9, "principal_values": [-263.9, 50.9, 54.5]}, {"atom": "O190", "isotope": "O-17", "isotropic": -35.8, "principal_values": [-165.6, 27.0, 31.3]}, {"atom": "O199", "isotope": "O-17", "isotropic": -10.1, "principal_values": [-19.4, -5.5, -5.4]}, {"atom": "Hf89", "isotope": "Hf-177", "isotropic": 6.5, "principal_values": [4.6, 4.7, 10.3]}], "localised_orbitals": [{"eV": 1.8, "spin": "down", "filling": 0.0, "share_on_the_near_atoms": 0.89, "largest_shares": {"O166": 0.51, "O190": 0.32}}], "included_correction_for_periodic_images_eV": 0.06, "near_atoms_angstrom": {"O128": [-0.36, 0.17, -0.58], "Hf75": [1.18, 0.47], "Hf70": [-1.72, -1.18, -0.29], "O199": [1.5, -0.99, 1.51], "O127": [-0.56, -2.71, -0.56], "O99": [-1.19, 2.59, 0.64], "O126": [-1.88, -1.62, 1.63], "O160": [3.01, 0.29], "O143": [1.04, 1.92, 2.13], "O132": [-1.12, 0.84, 2.83], "O139": [1.88, 2.55, -0.14], "O166": [2.27, -2.43, -0.53], "O155": [-3.4, 0.48, 0.1], "H191": [-3.31, 1.1, -0.64], "S2": [1.7, -0.86, -3.18], "Hf74": [0.51, 3.58, 0.87], "Hf59": [-2.63, 2.07, 1.9], "Hf69": [3.71, -1.2, 0.82], "Hf83": [1.53, -1.75, 3.36], "Hf89": [0.05, -4.1, 0.61], "O190": [2.09, -3.69, -0.26], "O95": [3.72, 0.63, 1.97], "O148": [0.78, -3.47, 2.4], "Hf77": [3.93, 2.23, 0.5], "O153": [-0.26, -1.6, 4.41], "O129": [3.5, -2.08, 2.63], "O108": [2.19, -0.07, 4.36], "O144": [0.01, 4.27, 2.77], "Hf52": [3.44, 1.56, 3.77], "O178": [4.49, -3.35, 0.36], "O98": [1.62, 5.37, 1.2], "O124": [5.7, -1.15], "O145": [2.32, -3.21, 4.6], "Hf92": [1.26, -5.17, 3.41], "Hf63": [3.66, -5.14, 0.85], "O187": [-0.65, -4.97, 4.35], "O116": [3.42, -5.06, 2.93], "O171": [1.91, 5.47, 5.23]}}, "change of HSE06's formation energy in a cell of twice the area, eV": -0.03, "higher_forms_without_the_electronic_search": {"HSE06": [{"eV_higher": 0.12, "net_spin_moment_mu_B": 1, "new_bonds_angstrom": {"Hf52–O143": 2.57, "Hf58–O159": 2.39, "Hf63–O168": 2.75, "Hf69–O95": 2.08, "Hf75–O99": 2.68, "Hf75–O199": 1.98, "Hf83–O199": 2.01, "Hf89–O166": 2.23, "Hf92–O145": 2.43, "O166–O190": 1.3}, "broken_bonds_angstrom": {"Hf63–O190": 2.99, "Hf69–O190": 3.53, "Hf75–O95": 3.1, "Hf75–O166": 3.65, "Hf83–O166": 3.58}}], "r²SCAN": [{"eV_higher": 0.07, "net_spin_moment_mu_B": 1, "new_bonds_angstrom": {"Hf58–O159": 2.48, "Hf69–O95": 2.17, "Hf69–O199": 2.31, "Hf75–O99": 2.82, "Hf75–O199": 1.97, "Hf77–O160": 2.36, "Hf83–O199": 2.01, "Hf89–O166": 2.26, "Hf92–O145": 2.48, "O166–O190": 1.34}, "broken_bonds_angstrom": {"Hf69–O190": 3.47, "Hf75–O95": 3.0, "Hf75–O166": 3.62, "Hf83–O166": 3.61, "Hf92–O174": 3.01}}]}}, {"charge": "0", "formation_energy_eV": {"HSE06": -0.75, "HISS": -0.64, "r²SCAN": -0.79}, "in_HSE06": {"net_spin_moment_mu_B": 0, "atoms": [{"atom": "O199", "bonds_angstrom": {"Hf70": 1.921, "Hf75": 1.937}, "bond_angles_degrees": [137.8], "iao_charge": -0.73}, {"atom": "S30", "bonds_angstrom": {"O128": 1.495, "Mo29": 2.321, "Mo41": 2.326, "Mo1": 2.342}, "bond_angles_degrees": [88.9, 89.1, 89.5, 121.5, 125.6, 130.3], "iao_charge": 0.71, "iao_charge_in_the_clean_stack": -0.22}, {"atom": "Hf70", "bonds_angstrom": {"O199": 1.921, "O127": 1.94, "O126": 1.981, "O137": 2.129, "O128": 2.145, "O155": 2.578}, "iao_charge": 1.52}, {"atom": "Hf75", "bonds_angstrom": {"O199": 1.937, "O160": 1.972, "O166": 2.036, "O139": 2.104, "O95": 2.186, "O143": 2.255}, "iao_charge": 1.46, "iao_charge_in_the_clean_stack": 1.46}, {"atom": "O128", "bonds_angstrom": {"S30": 1.495, "Hf70": 2.145}, "bond_angles_degrees": [147.6], "iao_charge": -0.82, "iao_charge_in_the_clean_stack": -0.75}, {"atom": "Hf83", "bonds_angstrom": {"O145": 1.959, "O166": 1.978, "O153": 2.006, "O148": 2.106, "O108": 2.113}, "iao_charge": 1.56, "iao_charge_in_the_clean_stack": 1.56}, {"atom": "O129", "bonds_angstrom": {"Hf86": 1.971, "Hf69": 2.053, "Hf73": 2.268, "Hf63": 2.773}, "bond_angles_degrees": [80.5, 80.8, 88.3, 101.6, 102.4, 170.0], "iao_charge": -0.76, "iao_charge_in_the_clean_stack": -0.77}], "new_bonds_angstrom": {"Hf52–O143": 2.34, "Hf58–O159": 2.46, "Hf63–O129": 2.77, "Hf70–O199": 1.92, "Hf73–O129": 2.27, "Hf75–O199": 1.94, "Hf93–O130": 2.63}, "broken_bonds_angstrom": {"S30–Hf70": 3.5, "Hf75–O128": 4.63, "Hf83–O129": 3.23}, "largest_move_of_a_host_atom_angstrom": {"within 5 Å": 2.43, "beyond": 1.04}, "included_correction_for_periodic_images_eV": -0.01, "near_atoms_angstrom": {"O199": [0.0, 0.0, 0.0], "Hf70": [-1.34, -1.38, -0.12], "Hf75": [1.8, 0.2, 0.68], "O99": [-1.13, 0.63], "O128": [-1.92, -0.5, -1.98], "O127": [-0.12, -2.87, -0.36], "O139": [2.18, 2.11, -0.1], "O126": [-1.71, -1.85, 1.77], "O166": [2.06, -1.55, 1.7], "O160": [2.96, -0.69, -0.64], "O143": [1.28, 1.66, 2.32], "O132": [-1.07, 0.69, 2.87], "H191": [-3.15, 0.73, -0.55], "O155": [-3.26, 0.29, 0.3], "Hf74": [0.66, 3.18, 0.83], "S2": [1.42, -0.49, -3.25], "Hf59": [-2.6, 1.88, 1.85], "S30": [-1.77, -0.48, -3.47], "O137": [-2.9, -0.32], "O95": [3.63, 0.68, 1.78], "Hf69": [3.68, -2.24, 0.34], "Hf83": [1.57, -2.08, 3.54], "O153": [-0.19, -1.77, 4.46], "O148": [1.01, -3.89, 2.63], "O108": [2.26, -0.24, 4.32], "Mo1": [-0.11, -1.41, -4.84], "Mo41": [-1.74, 1.42, -4.8], "O129": [4.36, -2.93, 2.15], "Mo29": [-3.39, -1.4, -4.86], "O145": [2.76, -3.15, 4.67], "Hf63": [3.84, -5.35, 0.91], "Hf86": [4.71, -3.47, 4.01], "Hf73": [-6.31, -3.28, 1.18]}}, "higher_forms_without_the_electronic_search": {"r²SCAN": [{"eV_higher": 0.62, "net_spin_moment_mu_B": 0, "new_bonds_angstrom": {"Hf69–O199": 2.3, "Hf75–O199": 2.0, "Hf83–O199": 2.02}, "broken_bonds_angstrom": {"Hf75–O166": 3.47, "Hf83–O166": 5.14}}, {"eV_higher": 1.09, "net_spin_moment_mu_B": 0, "new_bonds_angstrom": {"Hf69–O95": 2.36, "Hf69–O199": 2.33, "Hf75–O199": 1.97, "Hf77–O160": 2.37, "Hf83–O199": 2.0, "Hf89–O166": 2.15, "Hf92–O145": 2.58, "O166–O190": 1.48}, "broken_bonds_angstrom": {"Hf69–O190": 3.36, "Hf75–O95": 2.84, "Hf75–O166": 3.58, "Hf83–O166": 3.59, "Hf92–O174": 3.06}}, {"eV_higher": 1.29, "net_spin_moment_mu_B": 0, "new_bonds_angstrom": {"Hf69–O95": 2.43, "Hf69–O199": 2.38, "Hf75–O199": 1.97, "Hf77–O160": 2.35, "Hf83–O199": 1.99, "O166–O190": 1.46}, "broken_bonds_angstrom": {"Hf69–O190": 2.94, "Hf75–O166": 3.5, "Hf83–O166": 4.18, "Hf92–O174": 3.02}}, {"eV_higher": 1.43, "net_spin_moment_mu_B": 0, "new_bonds_angstrom": {"Hf63–O166": 2.14, "Hf69–O95": 2.0, "Hf69–O199": 2.27, "Hf73–O166": 2.15, "Hf75–O199": 1.99, "Hf77–O160": 2.32, "Hf83–O199": 2.05, "Hf92–O145": 2.56, "O166–O178": 1.5}, "broken_bonds_angstrom": {"Hf69–O178": 3.27, "Hf69–O190": 3.84, "Hf75–O95": 3.07, "Hf75–O166": 4.9, "Hf83–O166": 3.97, "Hf92–O174": 3.05}}, {"eV_higher": 1.53, "net_spin_moment_mu_B": 0, "new_bonds_angstrom": {"Hf69–O95": 2.63, "Hf69–O199": 2.56, "Hf75–O199": 1.97, "Hf83–O199": 1.97, "O160–O166": 1.47}, "broken_bonds_angstrom": {"Hf75–O160": 3.03, "Hf83–O166": 4.41}}, {"eV_higher": 1.8, "net_spin_moment_mu_B": 0, "new_bonds_angstrom": {"Hf75–O199": 2.09, "Hf83–O199": 2.11, "Hf89–O166": 2.63, "O166–O199": 1.51}}, {"eV_higher": 1.95, "net_spin_moment_mu_B": 0, "new_bonds_angstrom": {"Hf58–O159": 2.44, "Hf63–O129": 2.74, "Hf73–O129": 2.26, "Hf75–O199": 2.14, "Hf83–O199": 2.15, "Hf93–O130": 2.63, "O166–O199": 1.51}, "broken_bonds_angstrom": {"Hf83–O129": 3.4}}, {"eV_higher": 2.23, "net_spin_moment_mu_B": 0, "new_bonds_angstrom": {"Hf56–O199": 2.14, "Hf60–O199": 2.4, "Hf89–O199": 2.75, "O126–O199": 1.48}}, {"net_spin_moment_mu_B": 0, "new_bonds_angstrom": {"Hf56–O199": 2.26, "Hf58–O159": 2.57, "Hf60–O199": 2.4, "Hf70–O199": 2.23, "O126–O199": 1.5}, "broken_bonds_angstrom": {"Hf70–O155": 3.19}}]}}, {"charge": "−1", "formation_energy_eV": {"HISS": 2.54}, "in_HSE06": {"net_spin_moment_mu_B": 1, "atoms": [{"atom": "O199", "bonds_angstrom": {"Hf75": 2.152, "Hf83": 2.159, "Hf70": 2.25}, "bond_angles_degrees": [94.5, 110.0, 150.2], "iao_charge": -0.56}, {"atom": "O166", "bonds_angstrom": {"Hf83": 2.045, "Hf69": 2.091, "Hf75": 2.156}, "bond_angles_degrees": [96.2, 114.4, 148.0], "iao_charge": -0.63, "iao_charge_in_the_clean_stack": -0.76}, {"atom": "S30", "bonds_angstrom": {"Mo29": 2.385, "Mo41": 2.394, "Mo1": 2.4}, "bond_angles_degrees": [82.8, 83.1, 83.2], "iao_charge": -0.2, "iao_charge_in_the_clean_stack": -0.22}, {"atom": "Hf70", "bonds_angstrom": {"O128": 1.954, "O127": 1.968, "O126": 1.997, "O137": 2.178, "O199": 2.25, "O155": 2.262}, "iao_charge": 1.51}, {"atom": "Hf53", "bonds_angstrom": {"O110": 1.958, "O183": 1.999, "O124": 2.081, "O157": 2.119, "O120": 2.135}, "iao_charge": 1.6, "iao_charge_in_the_clean_stack": 1.6}, {"atom": "O155", "bonds_angstrom": {"H191": 0.965, "Hf59": 2.242, "Hf70": 2.262}, "bond_angles_degrees": [97.1, 102.1, 117.9], "iao_charge": -0.84, "iao_charge_in_the_clean_stack": -0.85}, {"atom": "Hf79", "bonds_angstrom": {"O121": 1.925, "O167": 2.027, "O170": 2.078, "O141": 2.121, "O100": 2.129, "O169": 2.438}, "iao_charge": 1.57, "iao_charge_in_the_clean_stack": 1.58}, {"atom": "O120", "bonds_angstrom": {"Hf59": 2.106, "Hf53": 2.135, "Hf88": 2.139}, "bond_angles_degrees": [100.5, 108.8, 128.4], "iao_charge": -0.81, "iao_charge_in_the_clean_stack": -0.81}], "new_bonds_angstrom": {"Hf52–O143": 2.32, "Hf58–O159": 2.38, "Hf63–O129": 2.5, "Hf70–O199": 2.25, "Hf73–O129": 2.18, "Hf75–O199": 2.15, "Hf83–O199": 2.16, "Hf93–O130": 2.5}, "broken_bonds_angstrom": {"S30–Hf70": 3.34, "Hf53–O155": 3.16, "Hf79–O120": 3.03, "Hf83–O129": 3.46}, "largest_move_of_a_host_atom_angstrom": {"within 5 Å": 1.26, "beyond": 0.5}, "hirshfeld_spins": {"O199": 0.56, "O166": 0.32}, "hyperfine_couplings_MHz": [{"atom": "O199", "isotope": "O-17", "isotropic": -49.5, "principal_values": [-248.2, 49.2, 50.6]}, {"atom": "O166", "isotope": "O-17", "isotropic": -56.4, "principal_values": [-174.1, 2.0, 2.9]}, {"atom": "O126", "isotope": "O-17", "isotropic": -12.4, "principal_values": [-24.7, -6.3, -6.3]}, {"atom": "O129", "isotope": "O-17", "isotropic": -8.6, "principal_values": [-16.1, -4.9, -4.8]}], "localised_orbitals": [{"eV": 2.0, "spin": "down", "filling": 0.0, "share_on_the_near_atoms": 0.92, "largest_shares": {"O199": 0.5, "O166": 0.28}}], "included_correction_for_periodic_images_eV": 0.03, "near_atoms_angstrom": {"O128": [0.06, 0.14, -0.54], "Hf70": [-1.2, -1.2, 0.1], "Hf75": [1.66, 0.2, 0.64], "O199": [0.32, -1.06, 1.75], "H191": [-2.55, 0.96, -0.59], "O155": [0.4, 0.16], "O99": [-1.18, 2.53, 0.56], "O127": [-0.24, -2.84, -0.43], "O139": [2.07, 2.16, -0.12], "O160": [2.88, -0.64, -0.68], "O143": [1.13, 1.74], "O126": [-1.98, -1.73], "O132": [-1.28, 0.78, 2.87], "O166": [2.35, -1.55, 1.69], "Hf74": [0.61, 3.25, 0.8], "S30": [-1.35], "S2": [1.79, -0.65, -3.21], "Hf59": [-2.65, 1.97, 1.75], "O137": [-2.91, -2.49, -0.33], "Hf83": [1.35, -1.95, 3.43], "Hf69": [3.6, -2.25, 0.16], "Mo1": [0.24, -1.56, -4.76], "Mo41": [-1.34, 1.19, -4.71], "O120": [-4.74, 1.69, 1.73], "O167": [3.95, 1.58], "O157": [-4.88, -1.75, 1.47], "O124": [5.56, -1.46, 0.28], "Mo29": [-2.94, -1.55, -4.74], "O183": [5.73, 1.4, -0.06], "Hf53": [-5.85, 0.06, 0.92], "O170": [-4.78, -4.4, 0.65], "O121": [-5.53, 3.8, -0.21], "O110": [6.22, 0.05, 2.77], "Hf88": [-5.45, 1.67, 3.75], "O169": [-3.85, -4.92, 3.02], "Hf79": [-5.08, 4.69, 1.44], "O100": [-5.72, 3.68], "O141": [5.69, -5.49, 1.83]}}, "change of HSE06's formation energy in a cell of twice the area, eV": 0.03}, {"charge": "−2", "formation_energy_eV": {"HSE06": 2.89, "HISS": 3.26, "r²SCAN": 1.91}, "in_HSE06": {"net_spin_moment_mu_B": 0, "atoms": [{"atom": "O199", "bonds_angstrom": {"Hf70": 2.064, "Hf83": 2.096, "Hf75": 2.114}, "bond_angles_degrees": [96.7, 102.9, 149.9], "iao_charge": -0.77}, {"atom": "S30", "bonds_angstrom": {"Mo29": 2.385, "Mo41": 2.391, "Mo1": 2.4}, "bond_angles_degrees": [82.8, 83.0, 83.2], "iao_charge": -0.19, "iao_charge_in_the_clean_stack": -0.22}, {"atom": "Hf70", "bonds_angstrom": {"O127": 1.93, "O128": 1.938, "O126": 2.004, "O199": 2.064, "O137": 2.208}, "iao_charge": 1.48}, {"atom": "O155", "bonds_angstrom": {"H191": 0.962, "Hf53": 2.26, "Hf59": 2.302}, "bond_angles_degrees": [105.4, 107.7, 118.1], "iao_charge": -0.84, "iao_charge_in_the_clean_stack": -0.85}, {"atom": "Hf83", "bonds_angstrom": {"O166": 2.002, "O145": 2.077, "O199": 2.096, "O153": 2.102, "O148": 2.118, "O108": 2.153}, "iao_charge": 1.56, "iao_charge_in_the_clean_stack": 1.56}, {"atom": "O129", "bonds_angstrom": {"Hf86": 1.974, "Hf69": 2.124, "Hf73": 2.128, "Hf63": 2.383}, "bond_angles_degrees": [87.6, 88.9, 91.7, 108.9, 113.2, 151.4], "iao_charge": -0.74, "iao_charge_in_the_clean_stack": -0.77}], "new_bonds_angstrom": {"Hf52–O143": 2.25, "Hf58–O159": 2.4, "Hf63–O129": 2.38, "Hf70–O199": 2.06, "Hf73–O129": 2.13, "Hf75–O199": 2.11, "Hf83–O199": 2.1, "Hf93–O130": 2.65}, "broken_bonds_angstrom": {"S30–Hf70": 3.41, "Hf70–O155": 3.17, "Hf83–O129": 3.55}, "largest_move_of_a_host_atom_angstrom": {"within 5 Å": 1.46, "beyond": 0.58}, "included_correction_for_periodic_images_eV": 0.18, "near_atoms_angstrom": {"O128": [0.09, 0.08, -0.56], "Hf70": [-1.02, -1.35, 0.12], "Hf75": [1.69, 0.08, 0.71], "O199": [0.27, -1.11, 1.71], "O99": [-1.22, 2.34, 0.64], "O139": [2.07, 2.08, -0.09], "O127": [-0.12, -2.94, -0.47], "O160": [2.88, -0.72, -0.68], "O143": [1.14, 1.72, 2.33], "O126": [-2.14, -1.62, 1.76], "Hf74": [0.57, 3.13, 0.81], "O132": [-1.26, 0.85, 2.92], "O166": [2.64, -1.54, 1.78], "S30": [-1.37], "H191": [-3.44, 0.94, -0.62], "O155": [-3.58, 0.53, 0.24], "S2": [1.77, -0.65], "O137": [-2.81, -2.55, -0.37], "Hf59": [-2.75, 1.95, 1.85], "Hf83": [1.38, -1.94, 3.29], "Hf69": [3.69, -2.26, 0.21], "O148": [0.94, -3.86, 2.52], "O108": [2.07, -0.15, 4.27], "O153": [-0.34, -1.7, 4.47], "Mo1": [0.22, -1.56, -4.76], "Mo41": [-1.36, 1.19, -4.71], "Hf53": [-5.7, 0.09, 0.87], "O129": [4.38, -3.26, 1.95], "Mo29": [-2.96, -1.55, -4.75], "O145": [2.58, -3.07, 4.54], "Hf63": [3.79, -5.31, 0.88], "Hf86": [4.53, -3.42, 3.91], "Hf73": [6.33, -3.31, 1.1]}}, "change of HSE06's formation energy in a cell of twice the area, eV": 0.03, "higher_forms_without_the_electronic_search": {"HSE06": [{"eV_higher": 0.09, "net_spin_moment_mu_B": 0, "new_bonds_angstrom": {"Hf52–O143": 2.5, "Hf56–O113": 2.19, "Hf56–O199": 2.68, "Hf63–O129": 2.45, "Hf70–O132": 2.08, "Hf70–O199": 2.11, "Hf71–O104": 2.13, "Hf73–O129": 2.14, "Hf75–O199": 2.13, "Hf80–O147": 2.48, "Hf83–O199": 2.1, "Hf84–O180": 2.31, "Hf93–O130": 2.27}, "broken_bonds_angstrom": {"S30–Hf70": 3.75, "Hf59–O180": 3.46, "Hf65–O182": 2.85, "Hf67–O132": 4.22, "Hf70–O155": 3.71, "Hf79–O120": 3.11, "Hf83–O129": 3.55, "Hf93–O104": 2.92, "Hf94–O113": 3.7}}], "r²SCAN": [{"eV_higher": 0.03, "net_spin_moment_mu_B": 0, "new_bonds_angstrom": {"Hf56–O113": 2.2, "Hf56–O199": 2.65, "Hf58–O159": 2.27, "Hf63–O129": 2.47, "Hf70–O132": 2.08, "Hf70–O199": 2.12, "Hf71–O104": 2.13, "Hf73–O129": 2.14, "Hf75–O199": 2.14, "Hf80–O147": 2.45, "Hf83–O199": 2.11, "Hf84–O180": 2.31}, "broken_bonds_angstrom": {"S30–Hf70": 3.73, "Hf59–O180": 3.45, "Hf65–O182": 2.84, "Hf67–O132": 4.23, "Hf70–O155": 3.69, "Hf79–O120": 3.1, "Hf83–O129": 3.54, "Hf93–O104": 2.91, "Hf94–O113": 3.69}}, {"eV_higher": 0.29, "net_spin_moment_mu_B": 0, "new_bonds_angstrom": {"Hf54–O105": 2.83, "Hf58–O159": 2.45, "Hf63–O129": 2.48, "Hf73–O129": 2.13, "Hf75–O199": 2.15, "Hf83–O199": 2.01}, "broken_bonds_angstrom": {"Hf83–O129": 3.47}}, {"eV_higher": 0.63, "net_spin_moment_mu_B": 0, "new_bonds_angstrom": {"Hf56–O199": 2.12, "Hf75–O199": 2.14, "Hf77–O160": 2.33, "Hf83–O199": 1.98, "Hf89–O166": 2.55}, "broken_bonds_angstrom": {"Hf52–O143": 3.16}}]}}], "to_add_to_HSE06's_formation_energies_eV": {"with O from amorphous HfO₂ that is in equilibrium with the element Hf": 5.25}, "charges_tried_and_not_held": {"HSE06": {"+2": "the charge or a change of bonds went elsewhere in the stack"}, "r²SCAN": {"+2": "a hole lay in the stack's own filled states, wholly or in part"}}, "agreement_of_the_functionals": {"formation_energies_of_one_sign": "3 of 4"}, "run_times": ["r²SCAN relaxation in our DFT code (198 atoms): 98 s on 16 vCPUs (AMD EPYC).", "search of the defect's forms with the learned potential PET-MAD, 2 runs (199 atoms): 383 to 623 s each on 16 vCPUs (AMD EPYC).", "r²SCAN single point with a search for lower states in our DFT code (198 atoms): 454 s on 16 vCPUs (AMD EPYC).", "r²SCAN rough single points on the proposed forms in our DFT code, 6 runs (199 atoms): 185 to 218 s each on 16 vCPUs (AMD EPYC 9755).", "r²SCAN relaxation in our DFT code, 33 runs (198 to 199 atoms): 14 to 46 s each on one H100.", "relaxations with a learned potential, and not DFT, 7 runs (199 atoms): 5 to 15 s each on one shared H100.", "r²SCAN single point with a search for lower states in our DFT code, 6 runs (199 atoms): 16 to 34 s each on one H100.", "HSE06 relaxation in our DFT code (198 atoms): 648 s on 16 vCPUs (AMD EPYC).", "HSE06 single point with a search for lower states in our DFT code (198 atoms): 58 s on one H200.", "HSE06 relaxation in our DFT code, 11 runs (199 to 397 atoms): 21 to 110 s each on one H100.", "HSE06 single point with a search for lower states in our DFT code, 6 runs (199 atoms): 51 to 62 s each on one H100.", "HISS single point with a search for lower states in our DFT code, 5 runs (198 to 199 atoms): 71 to 96 s each on one H100.", "TASK single point with a search for lower states in our DFT code, 4 runs (199 atoms): 17 to 26 s each on one H100.", "TASK single point with a search for lower states in our DFT code (198 atoms): 451 s on 16 vCPUs (AMD EPYC).", "HSE06 relaxation in our DFT code (396 atoms): 50 s on one H200."]}